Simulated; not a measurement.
{"formula": "Te", "space_group": "P3_121", "property": "an insulator's gap by self-consistent GW, with excitons in the screening", "method": {"name": "QSGW with the vertex, starting from the crystal as relaxed in r²SCAN+rVV10", "program": "VASP 6.6.1; our DFT code", "as_run": ["QSGW with the vertex, by VASP on top of our DFT code's G₀W₀, on the structure that r²SCAN+rVV10 relaxed in our DFT code, without spin–orbit coupling or phonons. Starting from HSE06, the levels and orbitals are iterated in both G and the screening, first plainly and then with the attraction between electrons and holes in the screening."], "by_quantity": ["band gap, least direct gap: QSGW with the vertex"], "in_general": "Quasiparticle self-consistent GW, with a vertex that adds the attraction between electrons and holes to its screening, and so removes most of plain QSGW's excess. A like method missed measured gaps by 0.3 eV on average over 101 crystals (Großmann and colleagues, 2025). Spin–orbit coupling and phonons, which both narrow gaps, are left out. Our DFT code calculates the first step and VASP the further cycles. Our own scripts extrapolate the first step in plane waves and k-points, add the cycles' change, corrected for their coarse mesh, and interpolate onto denser bands."}, "notes": ["QSGW with the vertex, by VASP on top of our DFT code's G₀W₀, on the structure that r²SCAN+rVV10 relaxed in our DFT code, without spin–orbit coupling or phonons. Starting from HSE06, the levels and orbitals are iterated in both G and the screening, first plainly and then with the attraction between electrons and holes in the screening.", "The attraction between electrons and holes makes the electrons screen more strongly, and that is what narrows the gap."], "caution": "Some of these results are doubtful; see the notes after them.", "structure": {"cell": {"a": 4.466, "c": 5.949}, "sites": [["Te", "3a", 0.2649, 0, "1/3"]], "relaxed_in": "r²SCAN+rVV10", "starting_structure": "a measured one from the Crystallography Open Database"}, "values": {"band_gap_by_QSGW_with_the_vertex_in_eV": 0.56, "least_direct_gap_by_QSGW_with_the_vertex_in_eV": 0.59}, "notes_on_the_results": {"notes": ["Band gap by QSGW with the vertex: 0.56 eV, indirect, from a point near k = (0.33, 0.33, 0.47) to H. At their nearest, the two edges' k-points lie 0.03 Å⁻¹ apart. The least direct gap is 0.59 eV, at H. Here k is in the reciprocal axes of the conventional cell.", "Between the two edge states HSE06 gives a gap of 0.59 eV, one step of GW from it gives 0.64, QSGW gives 0.61 and QSGW with the vertex gives 0.56.", "Convergence: the first step is our DFT code's, extrapolated in its k-mesh and basis, with a remainder that is fitted to higher cutoffs in small cells. What the cycles add to it is VASP's, on 18 k-points with the screening cut off at 100 eV. A cutoff of 180 eV with more empty bands iterated, on a coarser mesh, changes what the cycles add by +0.01 eV, which is included. The vertex's step is from 18 k-points, with 9 filled bands and 61 empty ones. The numerical error is about ±0.09 eV, its largest part from the first step's extrapolations.", "Spin–orbit coupling on Te can narrow the gap by tenths of an eV or more where its p or d states form a band edge, above all a degenerate one. It leaves r²SCAN with a least direct gap of 0.14 eV, too narrow to rule out an inversion of the bands, so its effect isn't estimated."], "on_the_method": {"caveats": ["Spin–orbit coupling on Te can narrow the gap by tenths of an eV or more where its p or d states form a band edge, above all a degenerate one. It leaves r²SCAN with a least direct gap of 0.14 eV, too narrow to rule out an inversion of the bands, so its effect isn't estimated.", "The vertex's step is from 18 k-points, with 9 filled bands and 61 empty ones. The numerical error is about ±0.09 eV, its largest part from the first step's extrapolations."], "uncertainty_of_the_calculation": {"band gap": "0.09 eV"}}}, "run_times": {"this_calculation": ["Our DFT code, G₀W₀@HSE06 quasiparticle energies with their ground state, 2 runs (3 atoms, 257 bands, 100 eV screening cutoff): 9 s (6 k-points) and 50 s (72 k-points) on 4 vCPUs.", "Our DFT code, G₀W₀@HSE06 quasiparticle energies with their ground state, 4 runs (3 atoms): from 10 s (6 k-points, 518 bands, 165 eV screening cutoff) to 52 s (6 k-points, 1,890 bands, 400 eV screening cutoff) on 16 vCPUs (AMD EPYC), summing to 1.8 min.", "Our DFT code, r²SCAN+rVV10 single point with band energies, 2 runs (3 atoms, 288 k-points): 6 s (bands at 24 k-points) and 6 s (bands at 2 k-points) on 4 vCPUs (Intel Xeon).", "Our DFT code, r²SCAN single point, 2 runs (3 atoms): 4 s (100 k-points) and 4 s (525 k-points) on 4 vCPUs.", "Our DFT code, r²SCAN single point with band energies, 5 runs (3 atoms, 288 k-points): from 4 s (bands at 5 k-points) to 12 s (bands at 132 k-points) on 4 vCPUs, summing to 40 s.", "Our DFT code, r²SCAN+SOC single point with band energies (3 atoms, 144 k-points, with a search for the band edges over many further k-points): 11 s on 4 vCPUs (AMD EPYC 9R45)."]}}